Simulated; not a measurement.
{"formula": "Cs2Ag2PaSe4", "space_group": "C2/m", "property": "relaxed structure and formation energy", "method": {"name": "r²SCAN+rVV10", "program": "dft", "known_error": "On compounds of Pa to Cm in our tests, with or without rVV10, it missed over 50 measured formation enthalpies by 0.07 to 0.08 eV per atom and 147 volumes by 2.2% on average. Its competing phases and elements may have used any of our builds. Put on one zero, their energies agreed within 0.13 meV per atom in nine of ten, but about one magnetic run in fifty ended in another state."}, "notes": ["A learned potential took the relaxation's first steps, and DFT finished it. No distortion of lower symmetry was looked for, except any that an order of spins or orbitals brings, so the crystal may be unstable against one.", "The values with spin–orbit coupling rest on a further run, with no atom moved and the spins started along c. All the others leave it out. With Pa to Cm we haven't tested the coupling's effect on the formation energy against measurement, and it can differ much between functionals and between programs.", "The hull is built from a list of measured and predicted phases of these elements, in the same method. Most of those were relaxed by a learned potential and then loosely by DFT, which in a few left the potential's cell as it was.", "In our tests the cohesive energies of 22 transition metals missed by 0.4 eV per atom on average, and a compound carries its elements' errors in proportion.", "In our tests the cohesive energies of Th to Cm missed by up to 1 eV per atom.", "A label such as Se1 counts that element's sites, in the structure's order.", "The formation energy is relative to bcc Cs, fcc Ag, tetragonal Pa and trigonal Se.", "Our list of phases has no other structure of this formula, so none was compared.", "Few compounds of Pa have been made, so a missing competing phase is likelier than usual.", "A partly filled 5f shell has several states in r²SCAN, and a calculation can end in one that is up to 0.1 eV per atom above the lowest, with another gap and another ranking of the magnetic orders.", "The moments on protactinium are the spins alone, without the orbital moment, which opposes the spin and is usually as large or larger. The real moments on protactinium, and their order, may be quite different, or they may vanish.", "Protactinium has no stable isotope, so this crystal is radioactive.", "Its gap is called direct or indirect in the zone of the magnetic cell, which is twice as large as the crystal's primitive cell and folds its bands. r²SCAN puts the filled 5f levels of protactinium too high and the empty ones too low, so the real gap may be much wider than r²SCAN's.", "With spin–orbit coupling a gap in r²SCAN+rVV10 is usually too narrow, so it needn't be nearer the real one than the gap without.", "r²SCAN+rVV10 can choose the wrong magnetic order, or give one to a crystal that really has none."], "caution": "Some of these results are doubtful; see the notes after them.", "values": {"formation_energy_eV_per_atom": -1.209, "energy_above_hull_meV_per_atom": 0, "cohesive_energy_eV_per_atom": 4.05, "band_gap_eV": 0.8, "gap_is_direct": true, "least_direct_gap_eV": 0.8, "density_g_per_cm3": 6.34, "volume_Å3_per_atom": 29.91, "magnetic_order": "antiferromagnetic", "kind_of_order_is_decided_in_this_method": true, "net_moment_μB_per_formula_unit": 0.0, "formation_energy_with_spin_orbit_eV_per_atom": -1.206, "band_gap_with_spin_orbit_eV": 0.64, "dimensions_of_bonding": 3, "is_polar": false, "nearest_neighbours_Å": {"Ag–Se": 2.66, "Pa–Se": 2.87, "Cs–Se": 3.58}, "neighbours": {"Cs": "7 Se at 3.58 to 3.77 Å", "Ag": "4 Se (1 at 2.66, 2 at 2.70 and 1 at 2.77 Å) and 2 Ag at 2.96 Å [AgSe₄ tetrahedron, angles 104 to 114°]", "Pa": "6 Se (2 at 2.87 and 4 at 2.92 Å) [PaSe₆ octahedron, angles 85 to 95°]", "Se1": "3 Ag (2 at 2.70 and 1 at 2.77 Å), 1 Pa at 2.87 Å and 3 Cs (2 at 3.58 and 1 at 3.63 Å)", "Se2": "1 Ag at 2.66 Å, 2 Pa at 2.92 Å and 4 Cs (2 at 3.68 and 2 at 3.77 Å)"}, "shortest_distances_of_other_pairs_Å": {"Ag–Pa": 3.62, "Cs–Ag": 3.92}, "lowest_mixture_of_other_formulas": [{"formula": "CsPaSe3", "space_group": "Pm-3m", "share_of_atoms": 0.417, "formation_energy_eV_per_atom": -1.641, "structure_is_from": "OQMD"}, {"formula": "Cs2Ag4Se3", "space_group": "C2/m", "share_of_atoms": 0.25, "formation_energy_eV_per_atom": -0.629, "structure_is_by_analogy": true}, {"formula": "Cs3PaSe4", "space_group": "Cmmm", "share_of_atoms": 0.222, "formation_energy_eV_per_atom": -1.547, "structure_is_from": "Alexandria"}, {"formula": "Ag", "share_of_atoms": 0.111}], "energy_above_that_mixture_meV_per_atom": -24}, "structure": {"cell": {"a": 15.664, "b": 4.31, "c": 8.422, "beta": 108.76}, "sites": [["Cs", "4i", 0.1364, 0, 0.5688], ["Ag", "4i", 0.3173, 0, 0.0165], ["Pa", "2a", 0, 0, 0], ["Se", "4i", 0.19, 0, 0.1803], ["Se", "4i", 0.4864, 0, 0.2245]], "relaxed_in": "r²SCAN+rVV10", "before_relaxation": {"source": "a calculated one from the Alexandria database", "space_group": "C2/m", "cell": {"a": 15.833, "b": 4.35, "c": 8.565, "beta": 108.57}, "sites": [["Cs", "4i", 0.1366, 0, 0.5713], ["Ag", "4i", 0.3196, 0, 0.0166], ["Pa", "2a", 0, 0, 0], ["Se", "4i", 0.1887, 0, 0.1775], ["Se", "4i", 0.4876, 0, 0.2212]]}}, "notes_on_the_results": {"notes": ["Through its 4 Se, Ag shares edges with 2 Ag and 2 Pa, and corners with 2 Ag (Ag–Se–Ag 106°) and 1 Pa. Through its 6 Se, Pa shares edges with 4 Ag and 2 Pa, and corners with 2 Ag. That count leaves out Cs.", "Its band edges weren't searched for again with spin–orbit coupling, so its gap with that may be too wide."]}, "run_times": {"relaxation_and_ground_state": ["The learned potential PET-MAD, first guess at the structure, which DFT may not use (9 atoms): 10 s on 4 vCPUs (Intel Xeon).", "r²SCAN+rVV10 single point, 5 runs (9 atoms, spin-polarised): from 84 s (60 k-points, light settings) to 2.4 min (36 k-points) on 4 vCPUs (Intel Xeon), summing to 9.3 min.", "r²SCAN+rVV10 single point, 5 runs (spin-polarised): from 25 s (9 atoms, 192 k-points) to 1.8 min (18 atoms, 36 k-points, light settings) on 16 vCPUs, summing to 4.5 min.", "r²SCAN+rVV10 relaxation (9 atoms, 144 k-points, spin-polarised, 8 steps): 96 s on 16 vCPUs (AMD EPYC).", "r²SCAN+rVV10 single point (9 atoms, 60 k-points, light settings): 17 s on 4 vCPUs (Intel Xeon).", "r²SCAN+rVV10 single point, 3 runs (18 atoms, spin-polarised): from 15 s (30 k-points, light settings) to 49 s (80 k-points) on 16 vCPUs, summing to 85 s.", "r²SCAN+rVV10 relaxation (18 atoms, 36 k-points, spin-polarised, 5 steps): 18 s on 16 vCPUs (AMD EPYC).", "r²SCAN+rVV10 single point with band energies, 3 runs (18 atoms, spin-polarised): from 37 s (3×3×3 k-mesh, bands at 14 k-points) to 1.7 min (80 k-points, bands at 45 k-points) on 16 vCPUs, summing to 3.0 min.", "r²SCAN+rVV10+SOC single point with band energies (18 atoms, 3×3×3 k-mesh, bands at 14 k-points): 44 s on 16 vCPUs (AMD EPYC).", "Together these used 3.7 vCPU-hours."]}}